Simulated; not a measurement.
{"formula": "Hf3Zr3NbN8", "space_group": "R-3m", "property": "optical response and colour of a metal", "method": {"name": "r²SCAN", "program": "dft", "known_error": "In our tests on 21 metals, its reflectance near 633 nm missed the measured one by 4 percentage points in the median, but by 19 to 28 in copper, TiN and AuAl₂, and in an earlier test by 38 in VN."}, "notes": ["The spectrum is that of independent particles, without local fields or spin–orbit coupling. The free electrons' damping isn't calculated, but taken as 0.1 eV. The transitions between bands are smeared by 0.1 eV, and their lifetimes, which would smooth peaks and dips, are left out.", "A reflectance is a flat surface's at normal incidence, and the colour is that of its mirror reflection in daylight. They and ε are means over polarisations. The film is free-standing and has that mean ε, and the sunlight is AM1.5G. The sphere is far smaller than the wavelength, and a value for a range is a mean over photon energy. The dip is the lowest clear local minimum from 390 to 750 nm, and its place is only rough.", "The lowest plasmon is taken as the first energy at which ε₁ rises through zero with an ε₂ under 2, or under 5 if that zero is sharp. The strongest peak of energy loss can lie far higher."], "values": {"unscreened_plasma_energy_of_free_electrons_eV": 4.78, "least_unscreened_plasma_energy_over_polarisations_eV": 4.68, "polarisation_of_plasmon_and_onset": "none, as they are those of the mean ε", "lowest_plasmon_eV": 2.39, "interband_onset_eV": null, "width_of_clear_window_above_plasmon_eV": 0.01, "reflectance_percent": {"450 nm": 20, "550 nm": 58, "633 nm": 81, "650 nm": 82}, "permittivity_at_633_nm": {"ε1": -6.4, "ε2": 2.1}, "dip_in_reflectance": {"wavelength_nm": 500, "reflectance_percent": 6}, "interband_ε2": {"0.5 eV": 59, "0.75 eV": 30, "1 eV": 14, "1.25 eV": 11, "1.5 eV": 5.5, "2 eV": 1.6, "3 eV": 5.9, "5 eV": 3.8}, "plasmonic_quality_−ε1/ε2_at_633_nm": 3.1, "colour_CIELAB": {"L*": 78, "a*": 23, "b*": 46, "C*": 52}, "sunlight_absorbed_by_an_opaque_piece_percent": 32, "daylight_through_a_10_nm_film_percent": 82, "width_of_hyperbolic_range_eV": 0.0, "absorption_of_a_small_sphere_in_water_um2_per_um3": {"400 to 700 nm": 39, "700 to 1350 nm": 4.0}, "mean_interband_ε2_from_800_to_2500_nm": 20}, "structure": {"cell": {"a": 6.373, "c": 15.659}, "sites": [["Hf", "9d", 0.5, 0, 0.5], ["Zr", "9e", 0.5, 0, 0], ["Nb", "3b", 0, 0, 0.5], ["N", "6c", 0, 0, 0.247], ["N", "18h", 0.1612, 0.8388, 0.578]], "relaxed_in": "r²SCAN", "starting_structure": "a calculated one from the Alexandria database"}, "ground_state": {"method": "r²SCAN", "program": "dft", "energy_above_hull_meV_per_atom": 51, "magnetic_order": "none"}, "notes_on_the_results": {"notes": ["The free electrons' plasma energy is 4.78 eV (4.7 across c and 5.0 along c). With the transitions between bands, the lowest plasmon lies at 2.39 eV, where the mean ε₁ rises through zero and ε₂, with the free electrons' part, is 1.2. By axis, the lowest plasmons are: 2.38 eV across c and 2.40 eV along c.", "Up to 8 eV, the mean ε₂ of the transitions between bands has local peaks of 5.8 at 3.0 eV and 8.7 at 6.4 eV. It is already over 1 at 0.3 eV, the lowest energy that is looked at, so no onset is given. It stays under 1 from the plasmon up to 2.40 eV, which is a clear window of 0.01 eV, less than the transitions are smeared by.", "At 633 nm, depending on the polarisation, it reflects 80% across c and 83% along c, a contrast of 3 points.", "Between 0.5 and 5 eV, a small sphere of it in water absorbs with its most prominent peak at 2.15 eV, where its cross-section for each volume is 154 μm² per μm³ and ε is −3.6 + 1.4i for the polarisation that absorbs most. The sphere's plasmon needs ε₁ near −3.5 and a small ε₂."]}, "run_times": {"this_property": ["r²SCAN single point with independent-particle optics (15 atoms, 7×7×7 k-mesh, 179 bands, k·p interpolation between the k-points): 90 s on 4 vCPUs (AMD EPYC)."]}}